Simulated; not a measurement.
{"formula": "Ti3Rh", "space_group": "Pm-3n", "property": "orbital make-up of the electronic states", "method": {"name": "r²SCAN, with Löwdin's projections of the states", "program": "our DFT code", "known_error": "In our tests on 61 crystals, our DFT code and VASP agreed within 0.05 eV on a centre and 1 point on a share nine times in ten, but another choice of orbitals often changes a share by 10 to 60% of itself, and typically moves a centre by 0.1 eV, or by 0.3 for an early metal's d and 0.7 for a metal's p."}, "notes": ["Our DFT code projects the states on free atoms' orbitals, made orthogonal by Löwdin's method, and our own script averages over energy, so counts and shares are approximate.", "A shell's centre is the mean energy of the middle 80% of its filled states, over all its element's atoms, and its marks are the means around their 10% and 90% points. Its count includes its share of the bonds, so a formally empty shell has one too.", "Energies are from the Fermi level, and states are counted down to −12 eV, or −17 for Ti 3d. A shell may have gaps between its marks, so its centre is a mean and needn't be a level. Weight in a distant band can pull a mark far out, and the centre too.", "Densities of states are of both spins, and are converged to about 5%, except beside narrow peaks and in dips. Those at the Fermi level are averaged over about 0.1 eV, so beside a steep edge they take in its tail.", "The rest of the states lies in shells that aren't named, such as most elements' outer s, or in no orbital, as between the atoms. Most metals' empty p shells aren't projected on, so their neighbours' counts and shares take in part of that weight."], "caution": "The crystal's structure or ground state is in some doubt; see the notes after the results.", "structure": {"cell": {"a": 5.01}, "sites": [["Ti", "6c", 0.25, 0, 0.5], ["Rh", "2a", 0, 0, 0]], "relaxed_in": "r²SCAN", "starting_structure": "a calculated one from the Alexandria database"}, "values": {"filled_shells": {"Ti 3d": {"electrons_per_atom": 2.9, "centre_eV": -1.31, "lower_mark_eV": -3.4, "upper_mark_eV": -0.2}, "Rh 4d": {"electrons_per_atom": 8.3, "centre_eV": -2.92, "lower_mark_eV": -3.7, "upper_mark_eV": -1.6}}, "states_at_the_fermi_level_per_eV_per_atom": 0.96, "mean_states_per_eV_per_atom_in_ranges_from_the_fermi_level": {"−1.5 to 0 eV": 1.22, "−0.3 to 0 eV": 1.46, "0 to 0.3 eV": 0.73, "0 to 1.5 eV": 1.02}, "shares_at_the_fermi_level_percent": {"Ti 3d": 76, "Rh 4d": 8, "the rest": 16}, "states_at_the_fermi_level_per_eV_per_atom_of_its_element": {"Ti 3d": 0.98, "Rh 4d": 0.3}}, "ground_state": {"method": "r²SCAN", "program": "our DFT code", "energy_above_hull_meV_per_atom": 64, "magnetic_order": "ferrimagnetic", "kind_of_order_is_decided_in_this_method": false}, "notes_on_the_results": {"notes": ["Within 1.5 eV of the Fermi level the density of states, per eV and atom and averaged over about 0.1 eV, is highest (2.06) at −0.60 eV. It stays above half of that from −0.97 to −0.03 eV. Within 1.5 eV of the Fermi level it is lowest (0.31) at −1.25 eV.", "The remaining notes are on the crystal's structure and ground state.", "Another structure of this formula, one built by analogy with a form of Ti₃Ru, in space group Immm, lies 40 meV per atom below the crystal.", "The magnetic order is undecided, since the lowest states are too close to rank with confidence. DFT often gives a metal weak moments that the real one lacks, so this one's may not be real."]}, "run_times": {"this_property": ["Our DFT code, r²SCAN single point with density of states (8 atoms, 7×7×7 k-mesh, 13×13×13 k-mesh for the density of states, spin-polarised): 37 s on 16 vCPUs (Intel Xeon)."]}}